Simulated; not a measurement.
{"formula": "CoRh2Pt9", "space_group": "P4/mmm", "property": "relaxed structure and formation energy", "method": {"name": "r²SCAN", "program": "dft", "known_error": "On magnetic metals in our tests, it missed measured formation enthalpies by 0.08 eV per atom and volumes by 2% on average. Its competing phases and elements may have used any of our builds. Put on one zero, their energies agreed within 0.13 meV per atom in nine of ten, but about one magnetic run in fifty ended in another state."}, "notes": ["A learned potential took the relaxation's first steps, and DFT finished it. No distortion of lower symmetry was looked for, except any that an order of spins or orbitals brings, so the crystal may be unstable against one.", "The values with spin–orbit coupling rest on a further run, with no atom moved and the spins started along c. All the others leave it out.", "The hull is built from a list of measured and predicted phases of these elements, in the same method. Most of those were relaxed by a learned potential and then loosely by DFT, which in a few left the potential's cell as it was.", "In our tests the cohesive energies of 22 transition metals missed by 0.4 eV per atom on average, and a compound carries its elements' errors in proportion.", "The states at the Fermi level are averaged over about 0.1 eV.", "A label such as Pt1 counts that element's sites, in the structure's order.", "The formation energy is relative to ferromagnetic fcc Co (lower in r²SCAN than its usual form), fcc Rh and fcc Pt.", "Our list of phases has no other structure of this formula, so none was compared.", "r²SCAN puts the magnetic metals Cr, Fe and Co too low in energy beside many of their compounds, so one that has been made can seem unstable, most of all where that element is among its competing phases. In our tests, the formation energies of CoSb, Co₂P, Zr₂Co, HfCo₂, FeGe, FeSi and Cr₃Si lay about 0.1 to 0.2 eV per atom above measured ones, but those of Pt's alloys with Cr or Fe (CrPt₃, FePt, FePt₃ and Fe₃Pt) lay about as far below.", "r²SCAN can give a metal moments that are too large, or that the real one lacks, and can choose the wrong order."], "values": {"formation_energy_eV_per_atom": -0.056, "energy_above_hull_meV_per_atom": 10, "cohesive_energy_eV_per_atom": 5.62, "band_gap_eV": 0.0, "states_at_fermi_level_per_eV_per_atom": 1.3, "unenhanced_sommerfeld_coefficient_mJ_per_K2_per_mol_of_atoms": 3.07, "density_g_per_cm3": 18.92, "volume_Å3_per_atom": 14.78, "magnetic_order": "antiferromagnetic", "kind_of_order_is_decided_in_this_method": true, "net_moment_μB_per_formula_unit": 0.0, "formation_energy_with_spin_orbit_eV_per_atom": -0.054, "band_gap_with_spin_orbit_eV": 0.0, "states_at_fermi_level_with_spin_orbit_per_eV_per_atom": 1.27, "dimensions_of_bonding": 3, "is_polar": false, "nearest_neighbours_Å": {"Co–Pt": 2.72, "Pt–Pt": 2.72, "Rh–Pt": 2.73}, "neighbours": {"Co": "12 Pt (8 at 2.72 and 4 at 2.75 Å) [cuboctahedron]", "Rh": "12 Pt (4 at 2.73, 4 at 2.75 and 4 at 2.82 Å) [cuboctahedron]", "Pt1": "8 Pt at 2.72 Å and 4 Co at 2.75 Å [cuboctahedron]", "Pt2": "4 Rh at 2.73 Å and 8 Pt (4 at 2.75 and 4 at 2.79 Å) [cuboctahedron]", "Pt3": "8 Pt (4 at 2.75 and 4 at 2.79 Å) and 4 Rh at 2.75 Å [cuboctahedron]", "Pt4": "2 Co at 2.72 Å, 8 Pt (2 at 2.72 and 6 at 2.75 Å) and 2 Rh at 2.82 Å [cuboctahedron]"}, "shortest_distances_of_other_pairs_Å": {"Rh–Rh": 3.83, "Co–Co": 3.89, "Co–Rh": 3.94}, "lowest_mixture_of_other_formulas": [{"formula": "CoPt8", "space_group": "I4/mmm", "share_of_atoms": 0.562, "formation_energy_eV_per_atom": -0.078, "structure_is_from": "OQMD"}, {"formula": "RhPt", "space_group": "I4_1/amd", "share_of_atoms": 0.25, "formation_energy_eV_per_atom": -0.029, "structure_is_from": "Alexandria"}, {"formula": "CoRh2Pt6", "space_group": "Fmmm", "share_of_atoms": 0.188, "formation_energy_eV_per_atom": -0.078, "structure_is_by_analogy": true}], "energy_above_that_mixture_meV_per_atom": 10}, "structure": {"cell": {"a": 3.892, "c": 11.71}, "sites": [["Co", "1a", 0, 0, 0], ["Rh", "2g", 0, 0, 0.3366], ["Pt", "1c", 0.5, 0.5, 0], ["Pt", "2e", 0, 0.5, 0.5], ["Pt", "2h", 0.5, 0.5, 0.3291], ["Pt", "4i", 0, 0.5, 0.1629]], "relaxed_in": "r²SCAN", "before_relaxation": {"source": "a calculated one from the Alexandria database", "space_group": "P4/mmm", "cell": {"a": 3.918, "c": 11.801}, "sites": [["Co", "1a", 0, 0, 0], ["Rh", "2g", 0, 0, 0.3342], ["Pt", "1c", 0.5, 0.5, 0], ["Pt", "2e", 0, 0.5, 0.5], ["Pt", "2h", 0.5, 0.5, 0.3292], ["Pt", "4i", 0, 0.5, 0.1618]]}}, "run_times": {"relaxation_and_ground_state": ["The learned potential PET-OMat, first guess at the structure, which DFT may not use (12 atoms): 11 s on 4 vCPUs (AMD EPYC).", "r²SCAN single point, 4 runs (12 atoms): from 12 s (256 k-points, light settings) to 33 s (256 k-points, spin-polarised, light settings) on 4 vCPUs (AMD EPYC), summing to 91 s.", "r²SCAN single point, 9 runs (spin-polarised): from 19 s (24 atoms, 128 k-points, light settings) to 78 s (48 atoms, 64 k-points, light settings) on 16 vCPUs (AMD EPYC), summing to 4.7 min.", "r²SCAN relaxation, 2 runs (spin-polarised): 24 s (12 atoms, 200 k-points, 6 steps) and 75 s (24 atoms, 324 k-points, 4 steps) on 16 vCPUs (AMD EPYC).", "r²SCAN single point with band energies (24 atoms, 324 k-points, bands at 77 k-points, spin-polarised): 1.8 min on 16 vCPUs (AMD EPYC).", "r²SCAN single point with density of states (24 atoms, 98 k-points, 784-point k-mesh for the density of states, spin-polarised): 69 s on 16 vCPUs (AMD EPYC).", "r²SCAN+SOC single point with density of states (24 atoms, 98 k-points, 784-point k-mesh for the density of states): 3.8 min on 16 vCPUs (AMD EPYC).", "Together these used 3.6 vCPU-hours."]}}